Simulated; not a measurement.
{"formula": "Zr5Au4In", "space_group": "P4/mmm", "property": "plasma frequency and Fermi velocity", "method": {"name": "r²SCAN", "program": "The DFT code and BoltzTraP2 26.3.1", "known_error": "In our tests on 28 metals, its plasma frequencies missed the measured ones by 13% in the median and were mostly too high, most of all in the magnets Fe and FeSn, at 1.7 and 2.6 times the measured."}, "notes": ["BoltzTraP2 interpolated the bands from 264 irreducible k-points. The sums over the Fermi surface are at 300 K, without spin–orbit coupling. The plasma frequency is Drude's, unscreened. All electrons are taken to have one mean free path λ, which isn't calculated. Correlations that make electrons heavier are left out.", "These are the figures of the magnetic order that is given, and can change much with that order."], "caution": "The crystal's structure or ground state is in some doubt; see the notes after the results.", "values": {"plasma_frequency_eV": 5.15, "rms_fermi_velocity_1e5_m_per_s": 4.81, "resistivity_times_mean_free_path_1e-16_ohm_m2": 9.65, "lowest_plasma_frequency_eV": 4.03, "highest_plasma_frequency_eV": 5.63, "resistivity_times_mean_free_path_along_best_axis_1e-16_ohm_m2": 7.99, "resistivity_times_mean_free_path_along_worst_axis_1e-16_ohm_m2": 16.4, "spin_polarisation_of_current_percent": 1}, "structure": {"cell": {"a": 3.12, "c": 20.6}, "sites": [["Zr", "1a", 0, 0, 0], ["Zr", "2g", 0, 0, 0.1962], ["Zr", "2g", 0, 0, 0.3914], ["Au", "2h", 0.5, 0.5, 0.0979], ["Au", "2h", 0.5, 0.5, 0.2942], ["In", "1d", 0.5, 0.5, 0.5]], "relaxed_in": "r²SCAN", "starting_structure": "a calculated one from the Alexandria database"}, "ground_state": {"method": "r²SCAN", "program": "dft", "energy_above_hull_meV_per_atom": 57, "magnetic_order": "ferrimagnetic", "kind_of_order_is_decided_in_this_method": false}, "notes_on_the_results": {"notes": ["The plasma frequency is 5.63 eV in the ab plane and 4.03 along c, with a root mean square of 5.15.", "The resistivity times λ is 7.99 × 10⁻¹⁶ Ω m² in the ab plane and 16.4 along c, with a harmonic mean of 9.65.", "The mean plasma frequency is 3.66 eV for the spin of the positive moments and 3.63 eV for the spin of the negative moments, which add in squares. In these sums the two spins have 0.42 and 0.46 states per eV and atom, with root-mean-square velocities of 4.93 and 4.69 × 10⁵ m/s. With one relaxation time, the current's spin polarisation is 1%, in favour of the spin of the positive moments.", "The remaining notes are on the crystal's structure and ground state.", "The magnetic order is undecided, since the lowest states are too close to rank with confidence. DFT often gives a metal weak moments that the real one lacks, so this one's may not be real."]}, "run_times": {"this_property": ["r²SCAN single point with band energies, 5 runs (10 atoms, 484 k-points, spin-polarised): from 27 s (bands at 63 k-points) to 52 s (bands at 320 k-points) on 16 vCPUs (AMD EPYC), summing to 3.4 min.", "BoltzTraP2, band interpolation and Boltzmann transport, 3 runs (10 atoms, 24 bands): from 10 s (63 irreducible k-points) to 14 s (126 irreducible k-points) on 4 vCPUs (AMD EPYC), summing to 37 s.", "Together these used 57 vCPU-minutes."]}}